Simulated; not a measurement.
{"formula": "CdICl", "space_group": "P2_1/m", "property": "refractive index and optical absorption", "method": {"name": "r²SCAN+rVV10 by independent particles, moved to HSE06's gap, without excitons, local fields, phonons or spin–orbit coupling", "program": "our DFT code", "known_error": "In our tests on 54 crystals with direct gaps over 1.2 eV, it missed the refractive index measured below the gap by 3% on average, while Abbe numbers were about a quarter too high, and absorption near the edge was often only half the measured."}, "notes": ["Local fields would lower the index and the absorption most for light polarised perpendicular to its layers. In our tests on four layered semiconductors, that index less the one within the layers was 0.2 to 0.6 too high, so a large birefringence may be half the real one, and a small one many times too small or of the wrong sign. If p, d or f levels of I form a band edge, spin–orbit coupling mixes them, which can shrink the spread between polarisations.", "The onsets share the error of HSE06's gap. In our tests on 31 oxides and halides of Zn, Cd, Ga, In, Ge, Sn or Sb, HSE06's gap was nearly always narrower than the measured one, by 0.55 eV on average.", "The remaining notes are on the crystal's structure and ground state.", "The gap of a halide in r²SCAN+rVV10 is typically 25 to 35% too narrow, by our tests.", "With spin–orbit coupling a gap in r²SCAN+rVV10 is usually too narrow, so it needn't be nearer the real one than the gap without."], "caution": "Some of these results are doubtful; see the notes after them.", "values": {"refractive_index_at_long_wavelengths": 2.04, "electronic_permittivity": 4.15, "refractive_index_at_589_nm": 2.11, "refractive_index_at_589_nm_by_polarisation": {"at 24° from a": 2.08, "at 29° from c": 2.11, "along b": 2.14}, "birefringence_at_long_wavelengths": 0.04, "birefringence_at_589_nm": 0.053, "abbe_number": 20, "onset_of_direct_absorption_at_1_per_μm_eV": 3.76, "onset_above_band_gap_eV": 0.31, "onset_of_direct_absorption_at_10_per_μm_eV": 4.46, "direct_absorption_at_589_nm_per_μm": 0, "efficiency_of_an_ideal_solar_cell_0.5_μm_thick_by_direct_absorption_percent": 0.7}, "structure": {"cell": {"a": 6.891, "b": 4.08, "c": 6.758, "beta": 95.69}, "sites": [["Cd", "2e", 0.2453, 0.25, 0.5037], ["I", "2e", 0.6087, 0.25, 0.7663], ["Cl", "2e", 0.8989, 0.25, 0.2964]], "relaxed_in": "r²SCAN+rVV10", "starting_structure": "a calculated one from the Alexandria database"}, "ground_state": {"method": "r²SCAN+rVV10", "program": "our DFT code", "energy_above_hull_meV_per_atom": 16, "magnetic_order": "none"}, "notes_on_the_results": {"notes": ["Every transition is moved up by 0.53 eV, which makes the least direct gap 3.51 eV, as in HSE06. The band gap in HSE06 is 3.45 eV, and without phonons nothing is absorbed between the two.", "The transition across r²SCAN+rVV10's least direct gap, at Γ, is allowed: its Kane energy 2|p|²/m is 1.37 eV, as a mean over polarisations.", "Some polarisation reaches 1 per μm at 3.54 eV, and at 4.30 eV all of them do, a spread of 0.76 eV. The first polarisation lies along b and the last along a, 90° apart.", "Up to 11 eV, the mean ε₂, smoothed by 0.1 eV, has peaks of 3.5 at 5.1 eV, 7.6 at 7.4 eV and 5.3 at 8.6 eV.", "Spin–orbit coupling, which is left out, narrows the least direct gap by 0.19 eV, and may move the onsets by as much.", "The remaining notes are on the crystal's structure and ground state.", "An estimate puts this formula's other structure higher. It rests on a stored DFT result in VASP's r²SCAN, shifted by a fit to the scale of our DFT code's r²SCAN+rVV10. Only the shift depends on a structure that a learned potential relaxed."]}, "run_times": {"this_property": ["Our DFT code, HSE06 single point with band energies (6 atoms, 54 k-points, bands at 5 k-points): 9 s on 16 vCPUs (AMD EPYC).", "Our DFT code, r²SCAN+rVV10 single point with independent-particle optics (6 atoms, 80 k-points, 20-point k-mesh for the optics, 78 bands, k·p interpolation between the k-points): 62 s on 4 vCPUs (Intel Xeon).", "Our DFT code, r²SCAN+rVV10 single point with independent-particle optics (6 atoms, 80 k-points, 1 k-point for the optics, 15 empty bands): 31 s on 4 vCPUs (Intel Xeon).", "Together these used 8.6 vCPU-minutes."]}}